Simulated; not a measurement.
{"formula": "ScNiSn", "space_group": "P-62m", "property": "Mössbauer parameters", "of": {"nucleus": "119Sn"}, "method": {"name": "r²SCAN", "program": "dft", "known_error": "In our tests its isomer shifts missed 27 measured ones by 0.12 mm/s on average, and its splittings were typically a quarter off, and too large for tin(II)."}, "notes": ["The parameters are for atoms at rest. The splitting has the sign of eQVzz, for the excited nucleus's tabulated quadrupole moment Q of −132 mb (Stone, IAEA, INDC(NDS)-0833, 2021).", "The isomer shift is against CaSnO₃ or SnO₂, from the density at the nucleus by a straight line that is fitted to measured shifts. How well it ranks similar crystals hasn't been tested.", "Spin–orbit coupling is left out, which can move the gradients at and beside Sn. In our tests it moved some heavy elements' by next to nothing, and Bi's in Bi₂Se₃ by over half.", "Where the asymmetry is near 1, the signs and Vzz's axis say little."], "values": {"sites": {"Sn": {"isomer_shift_mm_per_s": 1.64, "quadrupole_splitting_mm_per_s": 0.89, "Vzz_1e21_V_per_m2": -9.48, "asymmetry": 0.94, "Vzz_axis": "at right angles to c"}}}, "structure": {"cell": {"a": 7.188, "c": 3.529}, "sites": [["Sc", "3f", 0.3959, 0, 0], ["Ni", "1a", 0, 0, 0], ["Ni", "2d", "1/3", "2/3", 0.5], ["Sn", "3g", 0.7296, 0, 0.5]], "relaxed_in": "r²SCAN", "starting_structure": "a calculated one from the Materials Project"}, "ground_state": {"method": "r²SCAN", "program": "dft", "energy_above_hull_meV_per_atom": 0, "magnetic_order": "none"}, "notes_on_the_results": {"notes": ["At Sn, a coarser mesh of k-points changes the quadrupole splitting by 0.05 mm/s.", "By Löwdin's projections, Sn's valence shell holds 1.41 s and 3.22 p electrons, of which the p orbital along the axis of Vzz holds 1.17 electrons, and the two across it 1.02 each on average. These counts move charge from anions to cations, so they compare only between sites with like neighbours, and to about 0.03 electron. So small an imbalance says little about the gradient. In a few test crystals an s electron was worth about +3.6 mm/s of shift, and a p electron −0.4."]}, "run_times": {"this_property": ["r²SCAN single point with electric field gradients (9 atoms, 3,312 k-points): 19 s on 16 vCPUs (AMD EPYC).", "r²SCAN single point with electric field gradients (9 atoms, 1,458 k-points): 34 s on 4 vCPUs (AMD EPYC).", "r²SCAN single point (9 atoms, 686 k-points): 18 s on 4 vCPUs (AMD EPYC).", "Together these used 8.5 vCPU-minutes."]}}